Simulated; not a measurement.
{"formula": "TaNbBeB", "space_group": "Amm2", "property": "electric field gradients and quadrupole couplings", "method": {"name": "r²SCAN", "program": "dft", "known_error": "In our tests on 74 crystals, 83 quadrupole couplings of various elements lay typically 10% from the measured ones, and within 25% four times in five, though small ones can be far off."}, "notes": ["The gradients are for atoms at rest. Vzz is the tensor's principal value of largest size. A coupling is the size of eQVzz/h, for the isotope's tabulated quadrupole moment Q (Stone, IAEA, INDC(NDS)-0833, 2021).", "Spin–orbit coupling is left out, which can move the gradients at and beside Ta. In our tests it moved some heavy elements' by next to nothing, and Bi's in Bi₂Se₃ by over half."], "caution": "Some of these results are doubtful; see the notes after them.", "values": {"sites": {"Ta": {"Vzz_1e21_V_per_m2": -11.0, "asymmetry": 0.17, "isotope": "181Ta", "quadrupole_coupling_size_MHz": 842, "highest_NQR_line_MHz": 180}, "Nb": {"Vzz_1e21_V_per_m2": -3.57, "asymmetry": 0.07, "isotope": "93Nb", "quadrupole_coupling_size_MHz": 27.6, "highest_NQR_line_MHz": 4.6}, "Be": {"Vzz_1e21_V_per_m2": 0.1, "asymmetry": 0.28, "isotope": "9Be", "quadrupole_coupling_size_MHz": 0.13, "highest_NQR_line_MHz": 0.066}, "B": {"Vzz_1e21_V_per_m2": -0.03}}}, "structure": {"cell": {"a": 3.266, "b": 3.325, "c": 8.925}, "sites": [["Ta", "2a", 0, 0, 0], ["Nb", "2b", 0.5, 0, 0.2921], ["Be", "2a", 0, 0, 0.7071], ["B", "2b", 0.5, 0, 0.5792]], "relaxed_in": "r²SCAN", "starting_structure": "a calculated one from the Alexandria database"}, "ground_state": {"method": "r²SCAN", "program": "dft", "energy_above_hull_meV_per_atom": 0, "magnetic_order": "none"}, "notes_on_the_results": {"notes": ["By Löwdin's projections, B's p orbital along the axis of Vzz holds 0.91 electrons, and the two across it 0.89 each on average. These counts move charge from anions to cations, so they compare only between sites with like neighbours, and to about 0.03 electron. In our tests an imbalance of under 0.2 electron followed the gradient poorly.", "At Ta, Nb and Be, a coarser mesh of k-points may change the gradient by up to a quarter, or by 0.04 × 10²¹ V/m² where it is small.", "At B the asymmetry comes out as 0.54, with Vzz along b, and 11B's coupling and highest NQR line as 0.025 and 0.013 MHz. Only Vzz is given as a value, and it shows only that the gradient is near zero, since in a metal so small a one may be mostly the k-mesh's noise."]}, "run_times": {"this_property": ["r²SCAN single point with electric field gradients, 2 runs (4 atoms): 16 s (8,208 k-points) and 33 s (21,168 k-points) on 16 vCPUs (Intel Xeon).", "r²SCAN single point (4 atoms, 4,500 k-points): 18 s on 4 vCPUs (AMD EPYC).", "Together these used 14 vCPU-minutes."]}}